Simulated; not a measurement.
{"material": "amorphous SiO₂/largely crystalline HfO₂ with an oxide layer of 75% Mo and 25% P", "family": "dipole layers between amorphous silica and largely crystalline hafnia", "design": {"dopant": "Mo", "codopant": "P", "share": 25}, "added_cations_1e14_per_cm2": {"Mo": 5.44, "P": 1.81}, "method": "Learned potentials made this structure. NEP89 quenched the two films, and PET-MAD relaxed them, and then, with every mass set to 25 u, melted the middle of the stack at 5000 K, held it at 3200 K for 4.5 ps, cooled it to 1400 K in 9 ps and then to 100 K, and relaxed it. r²SCAN at 500 eV (PAW, Γ point, dipole correction) then relaxed it for up to 12 steps, towards 0.12 eV/Å. Atoms tagged 0 stayed where the potentials put them, and those tagged 2 moved as one body. The undoped stacks' and crystalline oxides' values were calculated beforehand in the DFT code, with the same PAW files. A threshold shift is the vacuum step of a blank, which is the same stack with a layer of HfO₂, less this stack's. In trials with P alone, no chain of bonds joined the silica to the hafnia in 3 of 16 cells. The shift of such a cell is that of two separate faces with the oxide between them, and not of a bonded gate stack.", "check_against_measurements": "This method missed its check: for six elements, differences between mean shifts were 0.32 V off, where 0.25 was allowed and predicting no change gives 0.44. That supports a large change's direction, and not its size. The other quantities are unchecked. No measured shift was compared for Mo. No measured shift was compared for P.", "limits": "There is no silicon channel, gate metal or fixed charge, and the layer was put at the interface by hand. The potentials have no explicit long-range electrostatics. PET-MAD's energies favour large dipoles more than r²SCAN's do, so it probably exaggerates differences between layers. The slab's free faces can set its gap. The melt's height is fixed by an assumed volume for each oxide, which the added thickness mostly repeats.", "note": "This is one small glass. Its step scatters from glass to glass by 0.6 to 1.2 V, depending on the layer, so only the mean of many is a prediction. A state's shares are as the DFT code divides it among the atoms, and another division would give other shares.", "zero_of_the_shifts": "The blank only adds HfO₂ to HfO₂, which should shift nothing, yet its vacuum step lies 0.26 ± 0.05 V from that of the stack with no layer, for an unknown cause. So the zero of these shifts is unsure by about that much, and those from the blank were mostly more negative than the measured ones. This layer's mean shift is negative from the blank and positive from the stack with no layer, so the calculation doesn't show which way it moves a threshold.", "r2SCAN": {"vacuum_step_hafnia_less_silica_eV": -0.672, "slab_gap_eV": 2.042, "highest_filled_state_shares": {"O": 0.95, "Si": 0.0, "Hf": 0.05, "Mo": 0.0, "P": 0.0}, "lowest_empty_state_shares": {"O": 0.41, "Si": 0.01, "Hf": 0.01, "Mo": 0.57, "P": 0.0}, "threshold_shift_V": -1.157, "largest_force_left_eV_per_angstrom": 0.231, "dopants": {"Mo": {"effective_coordination_number": 4.11, "oxygen_bond_angstrom": 1.803, "share_of_its_oxygens_on_Si": 0.24, "share_of_its_oxygens_on_Hf": 0.2}, "P": {"effective_coordination_number": 3.93, "oxygen_bond_angstrom": 1.539, "share_of_its_oxygens_on_Si": 0.0, "share_of_its_oxygens_on_Hf": 0.38}}, "Si_O_Si_bridges": 45, "oxygens_on_one_Si": 6, "O_O_bonds": 0}, "structure_from_the_learned_potentials": {"cell_angstrom": [10.5, 10.5, 31.0], "elements": "O O Si O O Si O O O O Si Si O Si O O Si Si Si O Si O O O Si Si O O O O Si Si O O O O Si O O O O O Si O Si Si O Si O O O O Si O O O O O O O O Si O Si Si Si O O Si O O O O O Hf O O O O O O Hf Hf Hf Hf O Hf Hf O O O O O O O Hf O Hf O O O O O O Hf O Hf Hf O O Hf O Hf O O O O O Hf Hf Hf O O Hf O O O Hf O O O Hf Hf O O Hf O O O O Hf Hf O O Mo O O O O O Mo O O O O O O O Mo O O O O O Mo O O O P O Mo O Mo P O", "tags": "1001110011011110011100101001010001101000000101000011000101100111111101012112212121111221111122222121122112221122212211111111222211122122121122221111111111111111111111111111111", "positions_angstrom": [[10.244, 7.668, 10.003], [4.109, 6.675, 7.62], [1.584, 4.051, 8.143], [9.526, 1.012, 16.235], [7.928, 6.383, 10.43], [2.791, 4.421, 11.125], [2.352, 7.379, 5.867], [8.678, 5.124, 7.76], [5.24, 2.281, 9.94], [10.133, 2.44, 14.306], [1.629, 8.667, 6.588], [8.772, 7.754, 10.653], [3.171, 10.186, 12.187], [1.158, 8.438, 9.764], [6.008, 10.088, 12.576], [1.655, 8.47, 8.214], [7.398, 9.168, 8.676], [3.474, 7.124, 11.508], [6.878, 0.805, 13.254], [4.772, 9.1, 15.258], [3.836, 0.393, 6.445], [2.869, 3.189, 7.676], [3.048, 6.962, 13.053], [0.127, 3.354, 7.979], [2.23, 5.707, 13.671], [7.943, 5.652, 6.396], [7.91, 9.407, 5.576], [1.04, 9.908, 10.418], [6.96, 10.434, 7.756], [2.281, 7.697, 10.608], [5.672, 6.67, 8.04], [6.789, 10.482, 6.136], [5.194, 10.15, 5.895], [2.723, 1.354, 10.279], [4.751, 8.092, 11.542], [5.534, 3.272, 6.802], [1.924, 0.408, 11.351], [0.074, 8.82, 6.1], [6.182, 8.06, 8.736], [6.534, 6.389, 6.709], [7.602, 4.289, 5.524], [2.514, 9.981, 6.193], [3.943, 3.288, 6.446], [4.879, 10.277, 10.226], [9.007, 8.393, 6.302], [4.7, 9.697, 11.721], [3.984, 0.674, 8.051], [2.973, 6.073, 6.614], [8.116, 2.613, 7.427], [3.692, 1.853, 5.691], [10.215, 2.928, 17.808], [1.889, 4.182, 9.78], [9.042, 3.619, 8.275], [3.614, 4.779, 5.792], [7.008, 1.477, 5.491], [6.339, 4.324, 11.277], [8.846, 6.849, 5.75], [3.776, 5.693, 10.842], [1.807, 4.779, 12.388], [8.65, 8.45, 7.901], [5.913, 5.393, 9.008], [4.185, 1.085, 9.584], [6.132, 2.111, 12.576], [10.07, 1.096, 13.384], [5.416, 3.001, 11.42], [7.153, 4.99, 10.054], [8.898, 7.88, 12.299], [8.32, 3.822, 9.735], [7.038, 2.917, 6.261], [7.991, 9.132, 10.192], [1.665, 5.462, 7.365], [3.854, 3.342, 11.753], [0.343, 6.042, 25.502], [1.293, 2.594, 21.544], [2.45, 4.28, 21.344], [7.983, 7.784, 23.494], [5.262, 0.788, 23.689], [9.061, 2.422, 21.723], [8.027, 2.532, 25.448], [3.791, 9.543, 21.823], [0.337, 2.542, 25.508], [5.008, 9.557, 20.108], [2.489, 7.765, 21.355], [0.092, 6.001, 19.819], [5.108, 6.029, 20.084], [0.336, 9.545, 25.509], [6.735, 4.283, 25.075], [7.543, 7.948, 21.367], [9.188, 4.526, 20.244], [1.149, 4.26, 19.663], [3.799, 7.787, 19.905], [6.224, 7.777, 19.875], [7.983, 4.281, 23.49], [8.027, 9.529, 25.454], [5.262, 4.288, 23.685], [1.485, 7.794, 25.08], [0.012, 0.79, 23.692], [2.301, 0.764, 21.389], [2.733, 7.799, 23.493], [3.806, 2.533, 21.888], [8.079, 5.323, 13.394], [7.983, 0.78, 23.496], [5.262, 7.791, 23.687], [6.473, 2.462, 21.729], [4.998, 2.501, 20.263], [0.01, 7.793, 23.693], [4.147, 2.539, 23.975], [6.733, 7.784, 25.078], [6.421, 9.62, 21.72], [8.669, 1.403, 19.343], [1.483, 0.793, 25.083], [8.032, 6.028, 25.449], [9.398, 2.538, 23.977], [6.257, 4.194, 19.839], [5.586, 2.536, 25.502], [2.778, 9.544, 25.453], [6.828, 6.024, 21.61], [0.651, 0.71, 20.032], [7.578, 4.148, 21.356], [10.372, 9.289, 20.258], [10.365, 2.666, 20.023], [6.742, 8.26, 16.395], [9.071, 7.137, 15.182], [7.629, 0.758, 21.336], [2.734, 4.291, 23.489], [2.783, 6.043, 25.444], [2.781, 2.546, 25.451], [9.4, 6.037, 23.976], [4.938, 6.543, 15.55], [9.797, 9.922, 18.064], [3.922, 6.038, 21.816], [9.396, 9.54, 23.98], [6.732, 0.783, 25.08], [9.09, 9.671, 21.878], [5.59, 6.037, 25.499], [4.15, 6.04, 23.971], [9.316, 7.347, 20.686], [0.012, 4.288, 23.691], [1.118, 7.83, 19.666], [1.295, 9.428, 21.684], [1.488, 4.291, 25.078], [4.146, 9.54, 23.978], [5.585, 9.536, 25.506], [2.733, 0.797, 23.496], [9.584, 3.001, 16.131], [0.776, 1.155, 12.25], [4.783, 1.29, 16.491], [0.057, 10.275, 14.291], [6.141, 0.835, 19.875], [8.512, 0.851, 12.889], [3.683, 5.37, 16.642], [3.797, 3.759, 17.049], [7.925, 3.212, 16.206], [10.0, 6.362, 17.84], [10.171, 4.741, 15.824], [3.636, 0.835, 19.919], [1.306, 6.025, 21.525], [0.536, 8.347, 16.31], [5.715, 10.409, 16.477], [3.082, 4.955, 14.809], [1.947, 6.033, 16.952], [1.714, 0.402, 16.53], [5.085, 9.695, 17.979], [0.977, 6.387, 14.448], [0.247, 10.205, 16.152], [8.136, 9.607, 19.666], [4.571, 6.053, 18.037], [6.444, 7.605, 13.992], [5.695, 7.85, 15.409], [3.817, 4.232, 19.932], [8.157, 6.956, 13.715], [6.721, 0.543, 14.837], [0.278, 6.484, 16.234], [8.448, 0.097, 18.52], [7.428, 0.302, 17.441]]}, "structure_after_r2SCAN": {"cell_angstrom": [10.5, 10.5, 31.0], "elements": "O O Si O O Si O O O O Si Si O Si O O Si Si Si O Si O O O Si Si O O O O Si Si O O O O Si O O O O O Si O Si Si O Si O O O O Si O O O O O O O O Si O Si Si Si O O Si O O O O O Hf O O O O O O Hf Hf Hf Hf O Hf Hf O O O O O O O Hf O Hf O O O O O O Hf O Hf Hf O O Hf O Hf O O O O O Hf Hf Hf O O Hf O O O Hf O O O Hf Hf O O Hf O O O O Hf Hf O O Mo O O O O O Mo O O O O O O O Mo O O O O O Mo O O O P O Mo O Mo P O", "tags": "1001110011011110011100101001010001101000000101000011000101100111111101012112212121111221111122222121122112221122212211111111222211122122121122221111111111111111111111111111111", "positions_angstrom": [[10.201, 7.59, 9.942], [4.109, 6.675, 7.62], [1.584, 4.051, 8.143], [9.054, 0.962, 16.042], [7.873, 6.364, 10.478], [2.716, 4.359, 11.142], [2.352, 7.379, 5.867], [8.678, 5.124, 7.76], [5.169, 2.19, 9.981], [10.001, 2.363, 14.239], [1.629, 8.667, 6.588], [8.754, 7.727, 10.644], [3.093, 10.114, 12.182], [1.113, 8.374, 9.742], [5.963, 10.004, 12.437], [1.655, 8.47, 8.214], [7.398, 9.168, 8.676], [3.376, 7.047, 11.524], [6.77, 0.704, 13.2], [4.549, 8.71, 14.968], [3.836, 0.393, 6.445], [2.869, 3.189, 7.676], [2.87, 6.902, 13.048], [0.127, 3.354, 7.979], [1.956, 5.69, 13.618], [7.943, 5.652, 6.396], [7.91, 9.407, 5.576], [0.973, 9.825, 10.42], [6.96, 10.434, 7.756], [2.222, 7.6, 10.57], [5.672, 6.67, 8.04], [6.789, 10.482, 6.136], [5.194, 10.15, 5.895], [2.635, 1.289, 10.279], [4.657, 7.998, 11.571], [5.534, 3.272, 6.802], [1.843, 0.333, 11.354], [0.074, 8.82, 6.1], [6.182, 8.06, 8.736], [6.534, 6.389, 6.709], [7.602, 4.289, 5.524], [2.514, 9.981, 6.193], [3.943, 3.288, 6.446], [4.73, 10.153, 10.18], [9.007, 8.393, 6.302], [4.604, 9.603, 11.688], [3.984, 0.674, 8.051], [2.973, 6.073, 6.614], [8.116, 2.613, 7.427], [3.692, 1.853, 5.691], [9.63, 2.855, 17.684], [1.856, 4.145, 9.772], [9.042, 3.619, 8.275], [3.614, 4.779, 5.792], [7.008, 1.477, 5.491], [6.282, 4.256, 11.262], [8.846, 6.849, 5.75], [3.721, 5.616, 10.892], [1.654, 4.723, 12.335], [8.65, 8.45, 7.901], [5.913, 5.393, 9.008], [4.104, 1.017, 9.6], [6.041, 2.047, 12.59], [9.962, 0.992, 13.365], [5.342, 2.947, 11.438], [7.119, 4.959, 10.071], [8.936, 7.871, 12.276], [8.304, 3.821, 9.731], [7.038, 2.917, 6.261], [7.992, 9.118, 10.189], [1.665, 5.462, 7.365], [3.776, 3.285, 11.778], [-0.457, 6.118, 25.338], [0.529, 2.655, 21.406], [1.697, 4.344, 21.176], [7.183, 7.859, 23.329], [4.463, 0.864, 23.524], [8.276, 2.493, 21.56], [7.228, 2.608, 25.283], [3.022, 9.622, 21.633], [-0.462, 2.618, 25.343], [4.261, 9.634, 19.912], [1.734, 7.84, 21.187], [-0.66, 6.052, 19.703], [4.394, 6.107, 19.993], [-0.464, 9.621, 25.344], [5.935, 4.359, 24.911], [6.784, 8.035, 21.211], [8.432, 4.581, 20.084], [0.401, 4.312, 19.523], [3.049, 7.863, 19.727], [5.473, 7.851, 19.727], [7.183, 4.357, 23.325], [7.228, 9.604, 25.289], [4.462, 4.364, 23.521], [0.685, 7.869, 24.915], [-0.787, 0.866, 23.527], [1.556, 0.822, 21.22], [1.933, 7.875, 23.328], [3.036, 2.604, 21.696], [8.284, 5.187, 13.215], [7.183, 0.856, 23.331], [4.462, 7.867, 23.523], [5.695, 2.528, 21.55], [4.24, 2.58, 20.076], [-0.789, 7.869, 23.528], [3.347, 2.615, 23.81], [5.934, 7.86, 24.914], [5.64, 9.71, 21.52], [7.97, 1.423, 19.193], [0.683, 0.869, 24.918], [7.232, 6.103, 25.284], [8.598, 2.613, 23.812], [5.512, 4.27, 19.682], [4.786, 2.612, 25.338], [1.979, 9.62, 25.288], [6.058, 6.092, 21.447], [-0.07, 0.763, 19.888], [6.821, 4.205, 21.194], [9.623, 9.348, 20.134], [9.634, 2.714, 19.89], [6.514, 8.155, 16.27], [8.838, 7.057, 15.128], [6.852, 0.84, 21.162], [1.934, 4.367, 23.325], [1.984, 6.119, 25.279], [1.981, 2.622, 25.286], [8.6, 6.113, 23.812], [4.997, 6.203, 15.447], [9.108, 9.915, 17.949], [3.144, 6.115, 21.659], [8.596, 9.616, 23.815], [5.932, 0.859, 24.915], [8.295, 9.743, 21.71], [4.79, 6.113, 25.335], [3.351, 6.116, 23.806], [8.55, 7.408, 20.532], [-0.788, 4.364, 23.527], [0.36, 7.895, 19.533], [0.524, 9.49, 21.555], [0.688, 4.366, 24.913], [3.346, 9.616, 23.813], [4.785, 9.612, 25.341], [1.934, 0.873, 23.331], [9.267, 3.019, 15.941], [0.678, 1.054, 12.245], [4.118, 0.892, 15.775], [-0.062, 10.206, 14.308], [5.396, 0.923, 19.662], [8.403, 0.744, 12.871], [3.615, 5.272, 16.46], [3.991, 3.71, 16.907], [7.632, 3.346, 15.789], [9.608, 6.236, 17.648], [10.039, 4.669, 15.711], [2.887, 0.899, 19.726], [0.542, 6.087, 21.379], [0.19, 8.302, 16.337], [5.235, 10.215, 16.165], [2.795, 4.903, 14.76], [1.734, 5.948, 16.834], [1.144, 0.462, 16.782], [4.549, 9.672, 17.711], [0.69, 6.398, 14.325], [-0.21, 10.19, 16.186], [7.366, 9.639, 19.478], [4.078, 6.184, 17.895], [6.369, 7.322, 13.845], [5.609, 7.602, 15.224], [3.066, 4.331, 19.741], [8.149, 6.812, 13.578], [6.5, 0.339, 14.74], [0.142, 6.44, 16.209], [7.753, 0.124, 18.363], [6.797, 0.385, 17.247]]}, "run_times": ["melt and quench of 2 cells with the learned potential PET-MAD, 64 runs (175 atoms): 2,249 to 5,786 s each on 4 vCPUs (AMD EPYC, Intel Xeon).", "r²SCAN relaxation, 127 runs (175 atoms): 171 to 1,363 s each on 16 vCPUs (AMD EPYC, Intel Xeon).", "HSE06 single point, 3 runs (175 atoms): 626 to 751 s each on 16 vCPUs (AMD EPYC).", "r²SCAN relaxation (175 atoms): 1,046 s on 16 vCPUs (Intel Xeon)."]}